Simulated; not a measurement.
{"formula": "Sr4PdAg3", "space_group": "Pmm2", "property": "optical response and colour of a metal", "method": {"name": "r²SCAN", "program": "dft", "known_error": "In our tests on 21 metals, its reflectance near 633 nm missed the measured one by 4 percentage points in the median, but by 19 to 28 in copper, TiN and AuAl₂, and in an earlier test by 38 in VN."}, "notes": ["The spectrum is that of independent particles, without local fields or spin–orbit coupling. The free electrons' damping isn't calculated, but taken as 0.1 eV. The transitions between bands are smeared by 0.1 eV, and their lifetimes, which would smooth peaks and dips, are left out.", "A reflectance is a flat surface's at normal incidence, and the colour is that of its mirror reflection in daylight. They and ε are means over polarisations. The film is free-standing and has that mean ε, and the sunlight is AM1.5G. The sphere is far smaller than the wavelength, and a value for a range is a mean over photon energy.", "r²SCAN puts the filled d bands of Ag too high, so any transitions from them begin too low, in a true metal by some tenths of an eV.", "The lowest plasmon is taken as the first energy at which ε₁ rises through zero with an ε₂ under 2, or under 5 if that zero is sharp. The strongest peak of energy loss can lie far higher."], "values": {"unscreened_plasma_energy_of_free_electrons_eV": 3.8, "least_unscreened_plasma_energy_over_polarisations_eV": 2.94, "polarisation_of_plasmon_and_onset": "along b", "lowest_plasmon_eV": 5.83, "interband_onset_eV": null, "reflectance_percent": {"450 nm": 53, "550 nm": 57, "633 nm": 61, "650 nm": 61}, "permittivity_at_633_nm": {"ε1": -7.3, "ε2": 11}, "interband_ε2": {"0.5 eV": 30, "0.75 eV": 25, "1 eV": 18, "1.25 eV": 16, "1.5 eV": 15, "2 eV": 11, "3 eV": 4.7, "5 eV": 2.6}, "plasmonic_quality_−ε1/ε2_at_633_nm": 0.64, "colour_CIELAB": {"L*": 80, "a*": 4, "b*": 4, "C*": 5}, "sunlight_absorbed_by_an_opaque_piece_percent": 40, "daylight_through_a_10_nm_film_percent": 44, "width_of_hyperbolic_range_eV": 0.0, "absorption_of_a_small_sphere_in_water_um2_per_um3": {"400 to 700 nm": 37, "700 to 1350 nm": 8.4}, "mean_interband_ε2_from_800_to_2500_nm": 20}, "structure": {"cell": {"a": 4.383, "b": 4.723, "c": 11.785}, "sites": [["Sr", "1a", 0, 0, 0], ["Sr", "1b", 0, 0.5, 0.2935], ["Sr", "1c", 0.5, 0, 0.5223], ["Sr", "1d", 0.5, 0.5, 0.788], ["Pd", "1a", 0, 0, 0.7217], ["Ag", "1b", 0, 0.5, 0.5851], ["Ag", "1c", 0.5, 0, 0.218], ["Ag", "1d", 0.5, 0.5, 0.0804]], "relaxed_in": "r²SCAN", "starting_structure": "a calculated one from the Alexandria database"}, "ground_state": {"method": "r²SCAN", "program": "dft", "energy_above_hull_meV_per_atom": 6, "magnetic_order": "none"}, "notes_on_the_results": {"notes": ["The free electrons' plasma energy is 3.80 eV (3.6 along a, 4.6 along b and 2.9 along c). The plasmon is given for light polarised along b, where the crystal conducts best. With the transitions between bands, the lowest plasmon lies at 5.83 eV, where that polarisation's ε₁ rises through zero and ε₂, with the free electrons' part, is 1.9. By axis, the lowest plasmons are: 7.92 eV (a zero at 1.52 eV is too damped) along a, 5.83 eV along b and 6.59 eV (a zero at 4.87 eV is too damped) along c.", "For light polarised along b, the ε₂ of the transitions between bands is already over 1 at 0.3 eV, the lowest energy that is looked at, so no onset is given. A clear window, in which it stays under 1 just above the plasmon, is looked for only where the plasmon lies under 5 eV.", "At 633 nm, by axis, ε is −4.9 + 10i along a, −9.3 + 11i along b and −7.6 + 13i along c. Depending on the polarisation, it reflects 55% along a, 65% along b and 61% along c, a contrast of 11 points by the unrounded values.", "Between 0.5 and 5 eV, a small sphere of it in water absorbs with its most prominent peak at 4.00 eV, where its cross-section for each volume is 92 μm² per μm³ and ε is −1.8 + 3.0i for the polarisation that absorbs most. The sphere's plasmon needs ε₁ near −3.5 and a small ε₂.", "From 4.49 eV to 6.26 eV, ε₁ is negative for one polarisation and positive for another, and that is the widest of several such stretches. But to count as hyperbolic it has to be larger in size than ε₂ in both, and no such range is 0.05 eV wide. Within that stretch it comes nearest at 4.68 eV, where ε is 0.63 + 2.4i along a, −0.17 + 2.4i along b and −0.56 + 2.1i along c."]}, "run_times": {"this_property": ["r²SCAN single point with independent-particle optics (8 atoms, 240 k-points, 120-point k-mesh for the optics, 151 bands, k·p interpolation between the k-points): 2.2 min on 4 vCPUs (AMD EPYC)."]}}